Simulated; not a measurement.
{"formula": "Cs2RbVBr6", "space_group": "Fm-3m", "property": "band gap", "method": {"name": "HSE06, without phonons or spin–orbit coupling", "program": "dft", "known_error": "In our tests on 44 magnetic insulators of 3d metals, HSE06 missed the measured gap, mostly an edge of absorption, by 0.7 eV on average, and was usually too wide."}, "notes": ["The least direct gap is taken within one spin.", "Excitations within a partly filled d shell can absorb light far below this gap.", "The remaining notes are on the crystal's structure and ground state.", "r²SCAN+U+rVV10 can choose the wrong magnetic order, or give one to a crystal that really has none."], "caution": "The crystal's structure or ground state is in some doubt; see the notes after the results.", "values": {"band_gap_eV": 2.87, "gap_type": "indirect", "valence_top_at": "X", "conduction_bottom_at": "Γ", "least_direct_gap_eV": 2.92, "least_direct_gap_at": "Γ", "sizes_of_the_largest_moments_within_atomic_spheres_μB": {"V": 1.83}}, "structure": {"cell": {"a": 11.399}, "sites": [["Cs", "8c", 0.25, 0.25, 0.25], ["Rb", "4a", 0, 0, 0], ["V", "4b", 0.5, 0.5, 0.5], ["Br", "24e", 0.2772, 0, 0]], "relaxed_in": "r²SCAN+U+rVV10 (U = 1 eV on V)", "starting_structure": "a calculated one from the Alexandria database"}, "ground_state": {"method": "r²SCAN+U+rVV10", "program": "dft", "energy_above_hull_meV_per_atom": 39, "band_gap_eV": 1.52, "magnetic_order": "ferromagnetic", "kind_of_order_is_decided_in_this_method": false}, "notes_on_the_results": {"notes": ["Both edges belong to the majority spin.", "The remaining notes are on the crystal's structure and ground state.", "The magnetic order is undecided, since the lowest states are too close to rank with confidence. The spins lie 8.1 Å or more apart and hardly couple, so they would be paramagnetic at all but the lowest temperatures.", "The gap depends on the order: in r²SCAN+U+rVV10 and on the same k-points, another state, with opposed spins and no net moment, has a gap that is 0.09 eV wider."]}, "run_times": {"this_property": ["HSE06 single point with band energies (10 atoms, 3×3×3 k-mesh, bands at 3 k-points, spin-polarised): 28 s on 16 vCPUs (Intel Xeon)."]}}